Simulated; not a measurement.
{"subject": "A step of wet etching: the Si–Si bond of SiH₂(SiH₃)–SiH₃, attacked in water by water, helped by F⁻, with 3 further water molecules", "context": "The cluster is a free molecule that stands for one site of silicon, with no lattice to hold it. The etchant is met in ammonium fluoride. Clusters and etchants are crossed systematically, so this needn't be a workable etch, and one step's rate isn't a film's etch rate.", "cluster_smiles": "[SiH3][SiH2:1][SiH3:2]", "etchant_smiles": "[OH2:3].[F-]", "numbered_atoms": "1 is the centre, 2 leaves it, and 3 or an atom like it attacks. Protons on N, O, S and halogens are free to move, so the names are of the starting forms.", "total_charge": -1, "method": {"search": "A learned potential (OrbMol-v2), with a correction for the solvent that we fitted to DFT, searched at random for the complexes, intermediates and saddles, with protons passing directly or by way of the other molecules. It kept only paths on which the named etchant breaks the named bond, though a water may bind the centre too, and which leave the cluster's other bonds whole. So an attack by another of the molecules, on another bond or on a capping group may be faster. Most of that search ran on a quicker network that we taught to copy the potential, which then refined the lowest. All structures are closed shells, so no path by way of radicals, or of the solid's own electrons and holes, was searched.", "structures_and_vibrations": "B3LYP-D4 in PySCF, in a C-PCM continuum of water with SMD's radii (but at least 2 Å for metals), then converged the lowest candidates, followed each saddle downhill to both its ends by relaxations in short steps, and gave the vibrations, by differences of its forces. Its basis is def2-SVP on H to F, and def2-TZVP on heavier atoms without the main groups' f functions, with diffuse functions on N, chalcogens and halogens. Every structure, vibration and energy here is from DFT or beyond. ", "energies": "Final energies are single points by PySCF, in the def2-TZVPD basis with density fitting, in SMD's continuum of water at 25 °C, with SMD18's radii for Br and I and at least 2 Å for each metal. Elements past Kr have def2's scalar-relativistic core potentials, and there is no other relativity, no spin–orbit coupling and no counterpoise correction. The second continuum is C-PCM, with 1.2 times the van der Waals radii (1.32 Å for H, and at least 2.4 Å for metals) and no surface tensions. The values in a vacuum are on the same structures. There most ions with two or more negative charges don't bind their last electrons, which only the basis holds in. CCSD(T) is a composite estimate of its basis limit in a vacuum, with ωB97M-V's solvation energy added: Hartree–Fock in quadruple zeta, MP2's correlation extrapolated from triple and quadruple zeta (both by PySCF), and Psi4's DLPNO-CCSD(T) less its local MP2 in triple zeta, with its normal cut-offs, but for a tight one on pairs and looser ones on triples. The bases are jun-cc-pV(n+d)Z for H, B to F and Al to Cl, cc-pwCVnZ for the d block, and aug-cc-pwCVnZ less its highest diffuse shell for the heavier p block, with core potentials from Cu on. The d block's outer cores and the heavier p block's d shells are correlated, and other cores are frozen. On 14 small reactions of ours, the local approximation was 0.014 eV (0.6% of their mean size) from canonical CCSD(T) on average, and at most 0.04 eV (3%), and bound every complex a little too weakly.", "charges_and_bond_orders": "Charges, Wiberg's bond orders (both in intrinsic atomic orbitals) and frontier levels are ωB97M-V's in SMD. Atoms are numbered by their lines in that point's own structure, and angles are in degrees.", "free_energies": "A free energy adds to each method's energy the zero-point and thermal terms of a rigid rotor and harmonic oscillator, with Grimme's free-rotor entropy for soft modes, at 1 mol/L. Each state is the lowest arrangement that was found for it, with no symmetry number or entropy of conformers, so values are for one bond. Changes of conformer and of hydrogen bonds, the moves of protons away from an intermediate's centre or within the reactants' and products' complexes, and a metal's uptake of water are all taken to be fast.", "barriers_and_rates": "The barrier is the largest rise in free energy along the path, from the separate reactants, their complex, or any intermediate that is reached before that rise's top. B3LYP-D4, with estimated thermal terms, judges which minima off the path are so reached. But where such a minimum seemed deep enough to raise the barrier, and its way in lay within about 30 kJ/mol of that top, ωB97M-V at 25 °C settles it for all methods. Every method's barrier is along the path that is lowest by ωB97M-V, which needn't be its own lowest. Rates are Eyring's, with no tunnelling or recrossing. The continuum is that of pure water at 25 °C at every temperature, which is a rough stand-in for a hot or concentrated bath, and its own entropy is counted in the energy. Bringing molecules together costs a gas's entropy here, so a barrier from the separate reactants probably grows too fast with temperature, by roughly 15 kJ/mol in 100 K, and these rates give no reliable activation energy."}, "known_errors": "These calculations missed their check against measurements, in every method. On 31 measured rates of molecules in water, ωB97M-V's barriers are 13 kJ/mol (17%) off on average, which is over a hundredfold in rate. It orders 49 of 53 clearly different pairs of molecules' rates rightly, but its differences are about as far off as the measured ones are large. Against 19 etch rates of Si, Ge and their compounds, each taken as one site's barrier, it's 27 kJ/mol (30%) off, and orders only 16 of 21 clear pairs rightly, so it doesn't predict selectivities. Its 22 activation energies are 30 kJ/mol (51%) too low on average. No molecule tested an oxidation, fluoride's attack on Si, or any bond of Si or Ge but Si–O, and nothing tested HfO₂, ZrO₂, a low-k film or any III–V compound but AlN. For Si–Si and Si–H bonds, ωB97M-V's barriers are 4 kJ/mol (5%) off on average against five etch rates of silicon, in baths with no oxidant. Water's own path also runs in such a bath, so a barrier above water's doesn't mean that this etchant slows the step. In our own tests, three new searches in place of the one, with an earlier and less thorough way of following them up, moved 102 barriers by 4 kJ/mol (6%) on average, 13 of them by over 10, and by at most 26. Converging and vibrating the structures again in a triple-zeta basis on every atom moved 21 smaller cases' barriers by 1.2 kJ/mol (1.4%) on average, and by at most 4. The forces leave out the grid's response. Adding it, on a finer grid, moved 34 structures' free energies by 0.3 kJ/mol on average (0.4% of a typical barrier), and by at most 3.", "separate_reactants": {"about": "The zero of every level is the cluster alone at 1 mol/L, and the etchant together with its waters at 1 mol/L, each in the continuum. The etchant's waters are arranged as in a further search, for forms with fewer hydrogen bonds, whose softer vibrations lower the free energy. ", "cluster": {"centre": "Si2", "centre's_charge": 0.2, "centre's_neighbours": [{"atoms": "Si2–Si3", "group": "SiH₃, which leaves", "length_ang": 2.348, "bond_order": 1.01, "charge": 0.4}, {"atoms": "Si2–Si1", "group": "SiH₃", "length_ang": 2.347, "bond_order": 1.01, "charge": 0.4, "angle_from_the_leaving_atom": 111}, {"atoms": "Si2–H7", "group": "H", "length_ang": 1.489, "bond_order": 0.96, "charge": -0.11, "angle_from_the_leaving_atom": 110}, {"atoms": "Si2–H8", "group": "H", "length_ang": 1.489, "bond_order": 0.96, "charge": -0.11, "angle_from_the_leaving_atom": 110}], "highest_filled_eV": -9.796, "lowest_empty_eV": 1.121}, "etchant_with_its_waters": {"molecules": "F⁻ + 4 H₂O", "highest_filled_eV": -11.175, "imaginary_modes_counted_as_real_per_cm": ["52i", "10i"]}}, "mechanism": "direct: no adduct of the new group was found to lie on the path", "lowest_path_found": [{"point": "the reactants' complex", "molecules": "Si₃H₈ + F⁻ + 4 H₂O", "free_energy_at_25_C_kJ_per_mol": {"ωB97M-V": 47.2, "PBE0-D3(BJ)": 45.2, "r²SCAN-D4": 44.6, "LC-ωPBE-D3(BJ)": 48.6, "CCSD(T)": 50.6, "ωB97M-V in C-PCM": 51.5}, "energy_without_thermal_terms_by_ωB97M-V_kJ_per_mol": -22.4, "centre": "Si2", "centre's_charge": 0.2, "centre's_neighbours": [{"atoms": "Si2–Si3", "group": "SiH₃, which leaves", "length_ang": 2.347, "bond_order": 1.01, "charge": 0.4}, {"atoms": "Si2–Si1", "group": "SiH₃", "length_ang": 2.347, "bond_order": 1.01, "charge": 0.4, "angle_from_the_leaving_atom": 110}, {"atoms": "Si2–H12", "group": "H", "length_ang": 1.485, "bond_order": 0.96, "charge": -0.11, "angle_from_the_leaving_atom": 110}, {"atoms": "Si2–H13", "group": "H", "length_ang": 1.49, "bond_order": 0.96, "charge": -0.11, "angle_from_the_leaving_atom": 109}], "imaginary_modes_counted_as_real_per_cm": ["10i"]}, {"point": "held point 1", "what": "No lower saddle was found for this part, in which Si2–O7 forms, Si2–Si3 breaks and H22 moves from O7 to F5. In its place this is the structure relaxed with Si2–Si3 held apart, from which DFT falls to the bonded side when it's let go.", "force_left_on_that_bond_eV_per_ang": 0.03, "free_energy_at_25_C_kJ_per_mol": {"ωB97M-V": 127.1, "PBE0-D3(BJ)": 130.4, "r²SCAN-D4": 131.4, "LC-ωPBE-D3(BJ)": 146.5, "CCSD(T)": 139.6, "ωB97M-V in C-PCM": 113.4}, "energy_without_thermal_terms_by_ωB97M-V_kJ_per_mol": 63.3, "centre": "Si2", "centre's_charge": 0.84, "centre's_neighbours": [{"atoms": "Si2–Si3", "group": "SiH₃, which leaves", "length_ang": 3.819, "bond_order": 0, "charge": -0.3}, {"atoms": "Si2–Si1", "group": "SiH₃", "length_ang": 2.355, "bond_order": 0.97, "charge": 0.33, "angle_from_the_leaving_atom": 69}, {"atoms": "Si2–O7", "group": "OH", "length_ang": 1.682, "bond_order": 0.7, "charge": -0.86, "hydrogen_bonds_accepted": 1, "angle_from_the_leaving_atom": 167}, {"atoms": "Si2–H12", "group": "H", "length_ang": 1.483, "bond_order": 0.94, "charge": -0.15, "angle_from_the_leaving_atom": 88}, {"atoms": "Si2–H13", "group": "H", "length_ang": 1.48, "bond_order": 0.92, "charge": -0.16, "angle_from_the_leaving_atom": 63}], "other_imaginary_modes_counted_as_real_per_cm": ["30i"]}, {"point": "intermediate 1", "what": "an intermediate with the bond broken and a new group on the centre", "molecules": "Si₂H₆O + SiH₃⁻ + HF + 3 H₂O", "free_energy_at_25_C_kJ_per_mol": {"ωB97M-V": 114.8, "PBE0-D3(BJ)": 113.4, "r²SCAN-D4": 108.4, "LC-ωPBE-D3(BJ)": 134.7, "CCSD(T)": 128.3, "ωB97M-V in C-PCM": 104.8}, "energy_without_thermal_terms_by_ωB97M-V_kJ_per_mol": 47.1, "centre": "Si2", "centre's_charge": 0.84, "centre's_neighbours": [{"atoms": "Si2–Si3", "group": "SiH₃, which leaves", "length_ang": 4.083, "bond_order": 0.03, "charge": -0.24}, {"atoms": "Si2–Si1", "group": "SiH₃", "length_ang": 2.352, "bond_order": 0.97, "charge": 0.33, "angle_from_the_leaving_atom": 68}, {"atoms": "Si2–O8", "group": "OH", "length_ang": 1.665, "bond_order": 0.75, "charge": -0.91, "hydrogen_bonds_accepted": 1, "angle_from_the_leaving_atom": 48}, {"atoms": "Si2–H12", "group": "H", "length_ang": 1.489, "bond_order": 0.9, "charge": -0.17, "angle_from_the_leaving_atom": 109}, {"atoms": "Si2–H13", "group": "H", "length_ang": 1.486, "bond_order": 0.93, "charge": -0.16, "angle_from_the_leaving_atom": 141}], "imaginary_modes_counted_as_real_per_cm": ["10i"]}, {"point": "saddle 1", "what": "Between the two ends of its descents, H22 moves from O7 to Si3.", "unstable_mode_per_cm": "901i", "that_mode_mostly_changes": ["O7–H22", "Si3–H22"], "free_energy_at_25_C_kJ_per_mol": {"ωB97M-V": 118.9, "PBE0-D3(BJ)": 114.2, "r²SCAN-D4": 104.2, "LC-ωPBE-D3(BJ)": 136.3, "CCSD(T)": 129.4, "ωB97M-V in C-PCM": 108.9}, "energy_without_thermal_terms_by_ωB97M-V_kJ_per_mol": 62.8, "centre": "Si2", "centre's_charge": 0.83, "centre's_neighbours": [{"atoms": "Si2–Si3", "group": "SiH₃, which leaves", "length_ang": 4.153, "bond_order": 0, "charge": -0.05}, {"atoms": "Si2–Si1", "group": "SiH₃", "length_ang": 2.347, "bond_order": 0.98, "charge": 0.36, "angle_from_the_leaving_atom": 148}, {"atoms": "Si2–O7", "group": "OH", "length_ang": 1.649, "bond_order": 0.79, "charge": -0.93, "hydrogen_bonds_accepted": 2, "angle_from_the_leaving_atom": 40}, {"atoms": "Si2–H12", "group": "H", "length_ang": 1.492, "bond_order": 0.9, "charge": -0.18, "angle_from_the_leaving_atom": 86}, {"atoms": "Si2–H13", "group": "H", "length_ang": 1.492, "bond_order": 0.9, "charge": -0.18, "angle_from_the_leaving_atom": 91}], "other_changing_bonds": [{"atoms": "Si3–H22", "length_ang": 1.902, "bond_order": 0.47}, {"atoms": "O7–H22", "length_ang": 1.174, "bond_order": 0.45}]}, {"point": "the products' complex", "molecules": "Si₂H₆O + SiH₄ + F⁻ + 3 H₂O", "free_energy_at_25_C_kJ_per_mol": {"ωB97M-V": -23.2, "PBE0-D3(BJ)": -4.3, "r²SCAN-D4": -18.5, "LC-ωPBE-D3(BJ)": -8.9, "CCSD(T)": -12.8, "ωB97M-V in C-PCM": -26.0}, "energy_without_thermal_terms_by_ωB97M-V_kJ_per_mol": -91.3, "centre": "Si2", "centre's_charge": 0.86, "centre's_neighbours": [{"atoms": "Si2–Si3", "group": "SiH₄, which leaves", "length_ang": 4.014, "bond_order": 0, "charge": 0.57}, {"atoms": "Si2–Si1", "group": "SiH₃", "length_ang": 2.353, "bond_order": 0.97, "charge": 0.33}, {"atoms": "Si2–O7", "group": "OH", "length_ang": 1.648, "bond_order": 0.79, "charge": -0.95, "hydrogen_bonds_accepted": 0}, {"atoms": "Si2–H12", "group": "H", "length_ang": 1.489, "bond_order": 0.91, "charge": -0.18}, {"atoms": "Si2–H13", "group": "H", "length_ang": 1.492, "bond_order": 0.9, "charge": -0.18}]}], "barrier": {"at_25_C_kJ_per_mol": {"ωB97M-V": 127.1, "PBE0-D3(BJ)": 130.4, "r²SCAN-D4": 131.4, "LC-ωPBE-D3(BJ)": 146.5, "CCSD(T)": 139.6, "ωB97M-V in C-PCM": 113.4}, "range_over_the_methods_kJ_per_mol": 33.1, "that_range_as_percent_of_ωB97M-V's_barrier": 26, "by_ωB97M-V_it_runs": "from the separate reactants to held point 1", "its_parts_by_ωB97M-V_kJ_per_mol": {"energy_in_a_vacuum": 6.6, "the_continuum": 56.8, "zero_point_energy": 3.3, "thermal_enthalpy": -4.8, "minus_T_times_entropy": 65.2}, "the_same_rise_by_the_structures'_B3LYP-D4_kJ_per_mol": 139.6}, "rates": [{"celsius": 25, "barrier_by_ωB97M-V_kJ_per_mol": 127.1, "log10_of_the_rate_per_second_with_1_mol_per_L_of_etchant": {"ωB97M-V": -9.5, "PBE0-D3(BJ)": -10.1, "r²SCAN-D4": -10.2, "LC-ωPBE-D3(BJ)": -12.9, "CCSD(T)": -11.7, "ωB97M-V in C-PCM": -7.1}, "log10_of_the_dilute_rate_constant_from_the_separate_reactants_by_ωB97M-V_L_per_mol_s": -9.5}, {"celsius": 80, "barrier_by_ωB97M-V_kJ_per_mol": 138.5, "log10_of_the_rate_per_second_with_1_mol_per_L_of_etchant": {"ωB97M-V": -7.6, "PBE0-D3(BJ)": -8.1, "r²SCAN-D4": -8.3, "LC-ωPBE-D3(BJ)": -10.5, "CCSD(T)": -9.5, "ωB97M-V in C-PCM": -5.6}}], "net_reaction": {"about": "That bond's reaction with the neutral reagent, between separate molecules in the continuum with no explicit water, each at 1 mol/L but for water, which is pure. Against eight measured equilibria, ωB97M-V's net reactions are 28 kJ/mol (109%) too favourable for the four in which HF replaces a borate's OH, and 6 (47%) off on average for the rest.", "smiles": "O + [SiH3][SiH2][SiH3] >> O[SiH2][SiH3] + [SiH4]", "free_energy_at_25_C_kJ_per_mol": {"ωB97M-V": -72.9, "PBE0-D3(BJ)": -51.1, "r²SCAN-D4": -63.9, "LC-ωPBE-D3(BJ)": -58.8, "CCSD(T)": -66.5, "ωB97M-V in C-PCM": -77.0}, "energy_without_thermal_terms_by_ωB97M-V_kJ_per_mol": -57.0}, "other_saddles_or_held_points": {"about": "These are the structures' own B3LYP-D4 energies, with no thermal terms, above the reactants' complex. None is on the paths above.", "list": [{"between": ["the reactants' complex", "an adduct"], "is_a_saddle": true, "energy_kJ_per_mol": 37.2, "changing_bonds_ang": ["Si–F 2.26"]}, {"between": ["the reactants' complex", "an adduct"], "is_a_saddle": true, "energy_kJ_per_mol": 75.3, "changing_bonds_ang": ["Si–O 2.02", "O–H 1.09", "O–H 1.20", "F–H 1.15", "O–H 1.38"]}, {"between": ["intermediate 1", "an adduct"], "is_a_saddle": true, "energy_kJ_per_mol": 98.8, "changing_bonds_ang": ["Si–Si 2.75"]}, {"between": ["an adduct", "a side reaction's product"], "is_a_saddle": true, "energy_kJ_per_mol": 101.9, "changing_bonds_ang": ["Si–Si 3.42"]}, {"between": ["the reactants' complex", "the products' complex"], "is_a_saddle": true, "energy_kJ_per_mol": 109.3, "changing_bonds_ang": ["Si–Si 2.93", "Si–H 2.62"]}]}, "starts_in_the_search": 8742, "doubts": ["Some of these results are doubtful; see the notes after them."], "series": ["Si–SiH₃, with H or SiH₃ on the centre, in which what changes is the number of SiH₃ groups on the centre", "Si(SiH₃)–SiH₃, with H or OH on the centre, in which what changes is the number of OH groups on the centre", "Si(SiH₃)–SiH₃, with H or F on the centre, in which what changes is the number of F groups on the centre", "MH₂ with two M′H₃ groups, one of which leaves, in which what changes is the elements M and M′", "SiH₂(SiH₃)–SiH₃ with each etchant"], "structures_ang": {"the separate cluster": ["Si 0.111 -1.782 0.814", "Si -0.860 0.305 0.353", "Si 0.521 1.559 -1.073", "H 0.327 -2.533 -0.451", "H 1.427 -1.596 1.481", "H -0.759 -2.597 1.703", "H -2.189 0.105 -0.289", "H -1.071 1.049 1.626", "H -0.070 2.893 -1.359", "H 0.709 0.839 -2.360", "H 1.854 1.757 -0.445"], "the reactants' complex": ["Si 0.642 2.416 -1.829", "Si -0.491 0.360 -1.825", "Si 1.044 -1.414 -1.878", "O 1.525 0.551 1.763", "F -0.218 -1.323 2.066", "O -0.456 -3.748 1.192", "O -0.598 2.397 1.800", "O -2.321 0.172 2.108", "H 1.661 2.458 -0.749", "H -0.296 3.555 -1.647", "H 1.339 2.588 -3.132", "H -1.361 0.244 -0.627", "H -1.361 0.285 -3.033", "H 1.794 -1.400 -3.162", "H 2.021 -1.283 -0.764", "H 0.357 -2.727 -1.748", "H 1.953 0.437 0.902", "H 0.891 -0.220 1.848", "H -0.387 -3.705 0.228", "H -0.355 -2.803 1.500", "H 0.222 1.857 1.742", "H -1.297 1.713 1.903", "H -2.772 0.037 1.261", "H -1.535 -0.448 2.081"], "held point 1": ["Si 0.369 -0.736 -1.772", "Si -0.576 -1.271 0.318", "Si 3.227 -1.001 0.547", "O -2.914 1.522 0.314", "F -4.061 -2.628 -0.002", "O 1.655 1.930 1.051", "O -2.237 -1.010 0.263", "O -0.588 2.784 -0.239", "H 0.763 0.689 -1.889", "H -0.683 -0.992 -2.800", "H 1.529 -1.598 -2.111", "H -0.429 -2.721 0.594", "H -0.032 -0.487 1.449", "H 4.244 -1.266 1.659", "H 2.477 -2.327 0.684", "H 4.116 -1.423 -0.621", "H -2.062 2.008 0.149", "H -3.204 1.803 1.195", "H 2.100 1.055 0.827", "H 2.365 2.586 0.975", "H -2.548 -0.050 0.289", "H -3.320 -1.977 0.105", "H -0.420 2.675 -1.187", "H 0.230 2.436 0.203"], "intermediate 1": ["Si -2.394 -0.772 1.119", "Si -1.518 1.346 1.648", "Si 1.397 -1.512 1.562", "O 0.885 2.168 -1.125", "F 2.881 0.953 -1.632", "O 1.291 -1.282 -2.154", "O -0.730 0.547 -2.577", "O 0.121 1.436 1.367", "H -3.883 -0.697 1.155", "H -1.993 -1.185 -0.252", "H -1.971 -1.827 2.076", "H -1.830 1.675 3.067", "H -2.159 2.379 0.793", "H 0.996 -2.398 0.379", "H 1.048 -2.507 2.661", "H 2.895 -1.783 1.500", "H 2.025 1.511 -1.391", "H 0.207 1.683 -1.669", "H 1.967 -0.593 -1.983", "H 1.161 -1.711 -1.287", "H -0.100 -0.204 -2.445", "H -1.536 0.285 -2.105", "H 0.635 1.961 -0.185", "H 0.605 0.527 1.478"], "saddle 1": ["Si -0.924 -3.576 -0.668", "Si -0.912 -1.468 -1.699", "Si 0.051 2.566 -1.472", "O 1.849 -0.615 0.882", "F -0.179 1.810 3.235", "O 1.734 1.896 1.772", "O -0.377 -0.354 -0.607", "O -1.694 -0.142 1.834", "H 0.443 -3.941 -0.205", "H -1.392 -4.636 -1.604", "H -1.825 -3.578 0.517", "H -0.036 -1.505 -2.906", "H -2.285 -1.137 -2.181", "H -1.120 3.520 -1.570", "H 0.768 2.876 -2.768", "H 0.932 3.354 -0.511", "H 2.594 -0.807 0.293", "H 0.638 1.865 2.615", "H 1.851 0.963 1.424", "H 1.498 2.428 0.989", "H 1.048 -0.595 0.292", "H -0.242 0.754 -0.971", "H -1.223 -0.209 0.972", "H -1.198 0.530 2.337"], "the products' complex": ["Si 1.445 1.549 -0.709", "Si 0.268 2.165 1.233", "Si 0.511 -1.397 3.068", "O -0.015 -2.282 -0.735", "F -1.745 -0.403 -0.250", "O -2.002 0.484 -2.675", "O -1.046 1.216 1.528", "O -0.194 -1.546 -3.458", "H 1.872 0.125 -0.676", "H 0.628 1.766 -1.932", "H 2.666 2.395 -0.819", "H 1.183 2.106 2.406", "H -0.151 3.590 1.093", "H 0.380 -0.322 4.080", "H 1.212 -2.554 3.684", "H 1.308 -0.912 1.917", "H -0.666 -1.564 -0.495", "H 0.834 -1.968 -0.390", "H -1.527 1.328 -2.714", "H -1.921 0.190 -1.724", "H -0.830 -1.834 2.615", "H -0.823 -0.805 -3.313", "H -1.341 0.557 0.815", "H -0.044 -1.884 -2.548"]}, "notes_on_the_results": {"doubts": ["The highest point of the climb is held point 1, and no saddle, so the barrier is only a rough one."]}, "run_times": ["search by a learned potential (OrbMol-v2) plus a model of solvation (24 atoms): 597 s on 32 vCPUs (Intel Xeon).", "convergence of saddles, with the descents to their ends, by B3LYP-D4 in C-PCM water, in PySCF, 7 runs (24 atoms): 375 to 1,187 s each on 8 vCPUs (AMD EPYC, Intel Xeon).", "relaxation of the lowest candidates by B3LYP-D4 in C-PCM water, in PySCF, 3 runs (24 atoms): 322 to 348 s each on 8 vCPUs (AMD EPYC, Intel Xeon).", "vibrations by B3LYP-D4 in C-PCM water, in PySCF, 5 runs (24 atoms): 410 to 530 s each on 16 vCPUs (AMD EPYC).", "def2-TZVPD single points in PySCF, in four functionals in SMD water, and in ωB97M-V also in C-PCM and a vacuum, 12 runs (3 to 24 atoms): 18 to 535 s each on 4 vCPUs (AMD EPYC).", "search by a learned potential (OrbMol-v2) plus a model of solvation, 2 runs (11 to 13 atoms): 46 to 417 s each on 16 vCPUs (AMD EPYC).", "relaxation of the lowest candidates by B3LYP-D4 in C-PCM water, in PySCF, 5 runs (3 to 13 atoms): 15 to 125 s each on 4 vCPUs (AMD EPYC).", "vibrations by B3LYP-D4 in C-PCM water, in PySCF, 5 runs (3 to 13 atoms): 7 to 176 s each on 4 vCPUs (AMD EPYC).", "search by a learned potential (OrbMol-v2) plus a model of solvation, 3 runs (3 to 9 atoms): 10 to 26 s each on 4 vCPUs (AMD EPYC)."]}